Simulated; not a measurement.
{"formula": "Eu2BN2Br", "space_group": "R-3m", "property": "Mössbauer parameters", "of": {"nucleus": "151Eu"}, "method": {"name": "r²SCAN", "program": "dft", "known_error": "In our tests its isomer shifts missed 26 measured ones by 1.3 mm/s on average, of a range of 14."}, "notes": ["The parameters are for atoms at rest. Velocities are for the γ ray of 21.54 keV. The coupling is eQVzz, for the ground level's tabulated quadrupole moment Q of +903 mb (Stone, IAEA, INDC(NDS)-0833, 2021).", "The isomer shift is against EuF₃, from the density at the nucleus by a straight line that is fitted to the measured shifts of 26 sites. It spreads the shifts of Eu(II) about half as widely again as they are measured. For Eu(III) it has held only in oxides and a fluoride. Beside Cl and Br, r²SCAN left that ion partly divalent, and its shift 4 mm/s too low. We haven't compared this nucleus's calculated couplings with measured ones.", "Spin–orbit coupling is left out, which can move the gradients at and beside Eu. In our tests it moved some heavy elements' by next to nothing, and Bi's in Bi₂Se₃ by over half.", "The gradients are those of the magnetic state, whose order, uneven filling of the orbitals or slight distortion can give a site a gradient or an asymmetry that the structure's symmetry forbids.", "The remaining notes are on the crystal's structure and ground state.", "r²SCAN can make the volume of a compound of divalent Eu 5% too small.", "r²SCAN puts europium's filled 4f states too high, so the real gap may be much wider than r²SCAN's.", "r²SCAN can choose the wrong magnetic order, or give one to a crystal that really has none."], "caution": "The crystal's structure or ground state is in some doubt; see the notes after the results.", "values": {"sites": {"Eu": {"isomer_shift_mm_per_s": -11.3, "quadrupole_coupling_mm_per_s": 24.59, "Vzz_1e21_V_per_m2": 19.6, "asymmetry": 0, "Vzz_axis": "along c"}}}, "structure": {"cell": {"a": 4.025, "c": 26.604}, "sites": [["Eu", "6c", 0, 0, 0.2513], ["B", "3a", 0, 0, 0], ["N", "6c", 0, 0, 0.0505], ["Br", "3b", 0, 0, 0.5]], "relaxed_in": "r²SCAN", "starting_structure": "a calculated one from the Materials Project"}, "ground_state": {"method": "r²SCAN", "program": "dft", "energy_above_hull_meV_per_atom": 0, "magnetic_order": "ferromagnetic", "kind_of_order_is_decided_in_this_method": false}, "notes_on_the_results": {"notes": ["No hyperfine field is given, since in our tests at Eu and Gd its contact part was 3 to 8 times the whole measured field.", "The remaining notes are on the crystal's structure and ground state.", "The magnetic order is undecided, since the lowest states are too close to rank with confidence.", "The gap depends on the order: in r²SCAN and on the same k-points, another state, with opposed spins and no net moment, has a gap that is 0.10 eV wider."]}, "run_times": {"this_property": ["r²SCAN single point with electric field gradients (6 atoms, 392 k-points, spin-polarised): 32 s on 4 vCPUs (AMD EPYC)."]}}